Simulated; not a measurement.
{"formula": "SrPtCl6", "space_group": "R-3m", "property": "effective masses", "method": {"name": "r²SCAN+rVV10 without spin–orbit coupling or phonons, as the bare bands' conductivity masses, averaged over each edge's carriers at 300 K", "program": "The DFT code and BoltzTraP2 26.3.1"}, "notes": ["A carrier's mass is the harmonic mean over directions.", "The distance to the next band is the least at one k-point, among the states within 0.1 eV of the edge.", "Spin–orbit coupling on its heavy atoms can change the masses markedly.", "Coordinates of k are in the reciprocal axes of the conventional cell.", "The remaining notes are on the crystal's structure and ground state.", "In our tests on compounds of Rh, Ir, Pd, Pt or Au with oxygen or a halogen, the gap in r²SCAN+rVV10 was typically 30 to 50% narrower than HSE06's, which may itself be too wide."], "caution": "Some of these results are doubtful; see the notes after them.", "structure": {"cell": {"a": 9.554, "c": 7.639}, "sites": [["Sr", "3a", 0, 0, 0], ["Pt", "3b", 0, 0, 0.5], ["Cl", "18h", 0.1125, 0.8875, 0.6815]], "relaxed_in": "r²SCAN+rVV10", "starting_structure": "a calculated one, made by putting other elements into a structure from the Materials Project or the Crystallography Open Database and relaxing it with the learned potential PET-OMat"}, "values": {"electron_mass_mₑ": 0.5, "electron_masses_by_direction_mₑ": {"in the ab plane": 0.6, "along c": 0.38}, "electron_density_of_states_mass_mₑ": 3.4, "effective_density_of_conduction_states_at_300_K_per_cm3": 1.6e+20, "conduction_bottom_at": "zone-boundary point k = (0, 1, 0.5)", "distance_to_the_next_conduction_band_eV": 0.0, "hole_mass_mₑ": 3.5, "hole_masses_by_direction_mₑ": {"in the ab plane": 2.6, "along c": 9.4}, "hole_density_of_states_mass_mₑ": 11, "effective_density_of_valence_states_at_300_K_per_cm3": 9.5e+20, "valence_top_at": "near k = (0.43, 0.57, 0.29)", "distance_to_the_next_valence_band_eV": 0.0}, "ground_state": {"method": "r²SCAN+rVV10", "program": "dft", "energy_above_hull_meV_per_atom": 68, "magnetic_order": "none"}, "notes_on_the_results": {"notes": ["Two bands meet at the conduction bottom, to within 5 meV.", "HSE06 puts the valence top at Γ, so the holes' masses may differ from these.", "With spin–orbit coupling the conduction bottom is at Γ, so the electrons' masses may differ from these.", "The remaining notes are on the crystal's structure and ground state.", "The crystal's relaxation moved far from the starting structure.", "The crystal lies 68 meV per atom above another structure of this formula, one from Alexandria in space group C2/c."], "on_the_method": {"known_error": "We have no test on bands as narrow as its holes', whose masses depend strongly on the functional, and whose real carriers often hop as small polarons."}}, "run_times": {"this_property": ["r²SCAN+rVV10 single point with band energies, 2 runs (8 atoms, 54 k-points): 9 s (bands at 1 k-point) and 16 s (bands at 44 k-points) on 4 vCPUs (Intel Xeon).", "r²SCAN+rVV10 single point with band energies, 5 runs (8 atoms, 54 k-points): from 5 s (bands at 320 k-points) to 11 s (bands at 252 k-points) on 16 vCPUs, summing to 34 s.", "BoltzTraP2, band interpolation and Boltzmann transport (8 atoms, 6 bands, 794 irreducible k-points): 26 s on 4 vCPUs (Intel Xeon).", "Together these used 12 vCPU-minutes."]}}